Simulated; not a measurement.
{"fragment": "SiBr2CH3", "formula": "SiCH3Br2", "face": "NbSi₂(10-12)", "about": "Part of a network of reactions for the thermal atomic layer deposition of NbSi2 on itself. The slab was cut from the crystal at rev-vdW-DF2's lattice (a = 4.810, c = 6.607 Å), and is 7.6 Å thick, with its lowest 52% of atoms held and Si outermost. In rev-vdW-DF2 it had the lowest surface energy, by only 1 to 3%, of 24 endings of 6 low-index faces that aren't polar, each in its smallest cell, at chemical potentials midway between those of the film's equilibria with its two neighbouring solids. In rev-vdW-DF2's tests of this slab with Cl, CO and an adatom, a finer k-mesh than the energies' moved an energy of adsorption by up to 0.006 eV (0.5%), a wider cell (where the site was the same) by 0.01 eV (1.0%), and more held layers by 0.03 eV (2.5%), where the percentages are of those energies' mean size.", "method": "Plane-wave PAW DFT. rev-vdW-DF2 made the structures and vibrations, from starts that learned potentials proposed, and r²SCAN+rVV10, optB88-vdW and RPBE are single points on those structures. optB88-vdW is close kin to rev-vdW-DF2, so their agreement shows little, and RPBE has no dispersion, so it binds large fragments too weakly. A star marks what is adsorbed. Each fragment is alone in its cell on a clean face, where a film that grows is crowded and rough. Energies are electronic, with no zero-point energy unless they say so. The slab is Nb27Si60, with its lowest 45 atoms held, in a cell of 1.53 nm² by 25 Å, with a dipole correction. Its k-mesh is 2×2 shifted for structures and 3×3 shifted for energies, which are extrapolated from a Gaussian smearing of 0.2 eV. Each energy had a search for lower electronic states. rev-vdW-DF2's also tested for a magnet, and the other methods have spin only where it found one. Free molecules and solids were relaxed in rev-vdW-DF2 too, in cells and meshes of their own, and each method has one cutoff for them and the slab. Atoms count as bonded within 1.22 times the sum of their covalent radii plus 0.1 Å, and hollows of different stacking aren't told apart. Wavenumbers are with the slab held still, so by the reduced mass the stretch of a bond to one of its atoms is too low, by up to about half where that atom is much the lighter.", "search": "The learned potential PET-MAD relaxed 112 starts, which were made by docking it at random sites. It then tried 64 changes to the lowest. Another learned potential relaxed 144 more starts. DFT relaxed 5 of the proposed structures.", "known_errors": ["Against 9 binding energies of H, O and small molecules on Ru, Rh and Ir, derived from measurements, the mean absolute error was 0.33 eV (29% of the mean size) in rev-vdW-DF2, 0.49 (43%) in r²SCAN+rVV10, 0.33 (29%) in optB88-vdW and 0.29 (25%) in RPBE. In rev-vdW-DF2, all of them were too strong. RPBE's error is mostly that of NH₃ and two alkanes, which it binds too weakly or not at all. In rev-vdW-DF2, 7 differences between them of over 0.2 eV (0.61 on average) were 25% off, and 100% had the right sign. So rev-vdW-DF2 missed our pass mark (0.2 eV and 25%, with differences under 50% off and 85% right in sign). Trends between faces are barely tested. No measured case had a halogen, a precursor or a large ligand, or was on Mo or a compound.", "A random 75 early fragments were searched again, about three times as hard and from another seed. In rev-vdW-DF2 that found a state over 0.1 eV lower (3% of a mean formation energy) in 6 of them, by at most 0.8 eV. The larger ones among them had had about 50 to 65 starts on PET-MAD, where later ones have 112."], "first_starts_that_became_something_else_on_PET-MAD": {"SiBrCH3* + Br*": 20, "SiCH3* + 2 Br*": 7}, "formation_energy_eV": {"reaction": "CH4(g) + SiH4(g) + 2 HBr(g) → SiBr2CH3* + 3.5 H2(g)", "rev-vdW-DF2": -2.43, "r²SCAN+rVV10": -2.39, "optB88-vdW": -2.44, "RPBE": -1.14, "range": "1.30 eV, 62% of their mean size (0.05 eV without RPBE)", "signs": "agree"}, "in_rev-vdW-DF2": {"bonded": "Si to 1 Nb; Br to 1 Nb", "bonds_to_the_slab_Å": {"Si5–Nb(s)": [2.59], "Br7–Nb(s)": [3.0]}, "own_bonds_Å": {"C1–H2": 1.1, "C1–H3": 1.1, "C1–H4": 1.1, "C1–Si5": 1.88, "Si5–Br6": 2.35, "Si5–Br7": 2.42}, "bader_charge_e": -0.42, "bader_charges_e": {"C1": -0.71, "H2": 0.03, "H3": 0.02, "H4": 0.03, "Si5": 1.41, "Br6": -0.61, "Br7": -0.59}, "work_function_eV": {"clean": 4.98, "with_it": 4.86}, "d_band_centre_of_the_bonded_atoms_when_clean_eV": 0.62, "largest_move_of_a_slab_atom_Å": 0.15, "wavenumbers_cm-1": "26 36 51 66 85 102 143 160 184 221 274 323 668 750 770 1220 1387 1391 2933 3012 3028", "poses_and_their_eV_above_it_on_the_structures_mesh": [["Si to 1 Nb; Br to 1 Nb", 0.0], ["Si to 1 Nb; Br to 1 Nb", 0.03], ["Si to 1 Si; Br to 1 Nb", 0.12]], "structure_Å": "C1 0.00 0.00 3.17; H2 -0.54 0.24 4.10; H3 0.65 0.85 2.89; H4 0.63 -0.88 3.34; Si5 -1.20 -0.40 1.77; Br6 -2.56 -1.96 2.89; Br7 -2.63 1.56 1.81; Nb(s) -0.69 -0.82 -0.74; Nb(s) -2.11 2.08 -1.10"}, "doubts": ["Some of these results are doubtful; see the notes after them."], "notes_on_the_results": {"doubts": ["In DFT 1 of its 5 starts didn't stay whole, and the lowest of those became SiBrCH3* + Br*, so this minimum may be a high and short-lived one, whose energy is no guide to how strongly the face binds it."]}, "run_times": ["a search for a fragment's poses with the learned potential PET-MAD (94 atoms): 408 s on 16 vCPUs (AMD EPYC).", "relaxations with a learned potential, and not DFT (94 atoms): 14 s on one shared H100.", "rev-vdW-DF2 relaxation of a slab, 6 runs (87 to 94 atoms): 33 to 366 s each on 16 vCPUs (AMD EPYC, Intel Xeon).", "rev-vdW-DF2 single point on a slab, with a search for lower electronic states, 3 runs (87 to 94 atoms): 16 to 361 s each on 16 vCPUs (AMD EPYC, Intel Xeon).", "r²SCAN+rVV10 single point on a slab, with a search for lower electronic states, 2 runs (87 to 94 atoms): 89 to 142 s each on 16 vCPUs (AMD EPYC).", "optB88-vdW single point on a slab, with a search for lower electronic states, 2 runs (87 to 94 atoms): 48 to 250 s each on 16 vCPUs (AMD EPYC, Intel Xeon).", "RPBE single point on a slab, with a search for lower electronic states, 2 runs (87 to 94 atoms): 24 to 41 s each on 16 vCPUs (AMD EPYC).", "rev-vdW-DF2 force constants of an adsorbate by finite differences in the DFT code, 2 runs (94 atoms): 366 to 574 s each on 16 vCPUs (AMD EPYC, Intel Xeon)."]}